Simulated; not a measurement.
{"formula": "BaCdGeSe4", "space_group": "Ama2", "property": "refractive index and optical absorption", "method": {"name": "r²SCAN+rVV10 by independent particles, moved to HSE06's gap, without excitons, local fields, phonons or spin–orbit coupling", "program": "dft", "known_error": "In our tests on 54 crystals with direct gaps over 1.2 eV, it missed the refractive index measured below the gap by 3% on average, while Abbe numbers were about a quarter too high, and absorption near the edge was often only half the measured."}, "notes": ["The onsets share the error of HSE06's gap. In our tests on 150 semiconductors to which it gave 1 to 4 eV, HSE06 missed the measured gap by 0.3 eV on average, and was up to about 1 eV too narrow in ionic ones.", "Coordinates of k are in the reciprocal axes of the conventional cell.", "The remaining notes are on the crystal's structure and ground state.", "The gap in r²SCAN+rVV10 is typically 20 to 30% too narrow, by our tests."], "caution": "Some of these results are doubtful; see the notes after them.", "values": {"refractive_index_at_long_wavelengths": 2.4, "electronic_permittivity": 5.78, "refractive_index_at_589_nm": 2.56, "refractive_index_at_589_nm_by_polarisation": {"along a": 2.48, "along b": 2.54, "along c": 2.67}, "birefringence_at_long_wavelengths": 0.155, "birefringence_at_589_nm": 0.191, "abbe_number": null, "onset_of_direct_absorption_at_1_per_μm_eV": 3.1, "onset_above_band_gap_eV": 0.59, "onset_of_direct_absorption_at_10_per_μm_eV": 3.45, "direct_absorption_at_589_nm_per_μm": 0, "efficiency_of_an_ideal_solar_cell_0.5_μm_thick_by_direct_absorption_percent": 4.4}, "structure": {"cell": {"a": 11.254, "b": 10.995, "c": 6.738}, "sites": [["Ba", "4a", 0, 0, 0], ["Cd", "4b", 0.25, 0.1644, 0.4296], ["Ge", "4b", 0.25, 0.2818, 0.985], ["Se", "4b", 0.25, 0.0984, 0.7964], ["Se", "4b", 0.25, 0.4382, 0.7518], ["Se", "8c", 0.0828, 0.2702, 0.1989]], "relaxed_in": "r²SCAN+rVV10", "starting_structure": "a calculated one, made by putting other elements into a structure from the Materials Project or the Crystallography Open Database and relaxing it with the learned potential PET-OMat"}, "ground_state": {"method": "r²SCAN+rVV10", "program": "dft", "energy_above_hull_meV_per_atom": 0, "magnetic_order": "none"}, "notes_on_the_results": {"notes": ["Every transition is moved up by 0.58 eV, which makes the least direct gap 2.50 eV, as in HSE06. That is also its band gap.", "The transition across r²SCAN+rVV10's least direct gap, at the zone-boundary point k = (0, 1, 0), is forbidden or nearly so: its Kane energy 2|p|²/m is under 0.01 eV. The first transition at that point whose mean Kane energy is 1 eV or more lies 2.22 eV higher.", "Direct absorption that is under 1 per μm, but can still matter in a thick piece, begins at the least direct gap of 2.50 eV.", "Some polarisation reaches 1 per μm at 3.07 eV, and at 3.22 eV all of them do, a spread of 0.15 eV. By axis, it is first reached at 3.07 eV along a, 3.22 eV along b and 3.07 eV along c.", "Up to 10 eV, the mean ε₂, smoothed by 0.1 eV, has peaks of 6.4 at 4.6 eV and 10 at 6.0 eV.", "The mean index rises by 0.1471 from 656 to 486 nm, for an Abbe number of 10.6, which doesn't count, since the crystal absorbs at or near those wavelengths.", "Sunlight (AM1.5G) offers 6.1 mA/cm² above the band gap of 2.50 eV, of which a film 500 nm thick on a mirror, with no reflection at its front, absorbs 2.2. With only the radiative loss of a perfect absorber with that gap, a film's efficiency would be 4.4%.", "Spin–orbit coupling, which is left out, narrows the band gap by 0.06 eV, and may move the onsets by as much."]}, "run_times": {"this_property": ["HSE06 single point with band energies (14 atoms, 32 k-points, bands at 1 k-point): 40 s on 16 vCPUs (AMD EPYC).", "r²SCAN+rVV10 single point with independent-particle optics (14 atoms, 48 k-points, 24-point k-mesh for the optics, 192 bands, k·p interpolation between the k-points): 2.8 min on 4 vCPUs (Intel Xeon).", "r²SCAN+rVV10 single point with independent-particle optics (14 atoms, 48 k-points, 1 k-point for the optics, 37 empty bands): 96 s on 4 vCPUs (Intel Xeon).", "Together these used 28 vCPU-minutes."]}}